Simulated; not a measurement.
{"formula": "CaAg2Al", "space_group": "Pnma", "property": "optical response and colour of a metal", "method": {"name": "r²SCAN", "program": "dft", "known_error": "In our tests on 21 metals, its reflectance near 633 nm missed the measured one by 4 percentage points in the median, but by 19 to 28 in copper, TiN and AuAl₂, and in an earlier test by 38 in VN."}, "notes": ["The spectrum is that of independent particles, without local fields or spin–orbit coupling. The free electrons' damping isn't calculated, but taken as 0.1 eV. The transitions between bands are smeared by 0.1 eV, and their lifetimes, which would smooth peaks and dips, are left out.", "A reflectance is a flat surface's at normal incidence, and the colour is that of its mirror reflection in daylight. They and ε are means over polarisations. The film is free-standing and has that mean ε, and the sunlight is AM1.5G. The sphere is far smaller than the wavelength, and a value for a range is a mean over photon energy.", "r²SCAN puts the filled d bands of Ag too high, so any transitions from them begin too low, in a true metal by some tenths of an eV.", "The lowest plasmon is taken as the first energy at which ε₁ rises through zero with an ε₂ under 2, or under 5 if that zero is sharp. The strongest peak of energy loss can lie far higher. Over 8 eV ε₁ often grazes zero, so the plasmon can be many eV wide, and another zero could have counted. Its energy hasn't been tested against measurement."], "values": {"unscreened_plasma_energy_of_free_electrons_eV": 3.38, "least_unscreened_plasma_energy_over_polarisations_eV": 2.4, "polarisation_of_plasmon_and_onset": "along b", "lowest_plasmon_eV": 9.65, "interband_onset_eV": null, "reflectance_percent": {"450 nm": 66, "550 nm": 64, "633 nm": 66, "650 nm": 67}, "permittivity_at_633_nm": {"ε1": -11, "ε2": 20}, "interband_ε2": {"0.5 eV": 47, "0.75 eV": 50, "1 eV": 49, "1.25 eV": 36, "1.5 eV": 29, "2 eV": 19, "3 eV": 6.6, "5 eV": 5.2}, "plasmonic_quality_−ε1/ε2_at_633_nm": 0.55, "colour_CIELAB": {"L*": 85, "a*": 0, "b*": -1, "C*": 1}, "sunlight_absorbed_by_an_opaque_piece_percent": 34, "daylight_through_a_10_nm_film_percent": 25, "width_of_hyperbolic_range_eV": 0.0, "absorption_of_a_small_sphere_in_water_um2_per_um3": {"400 to 700 nm": 20, "700 to 1350 nm": 4.1}, "mean_interband_ε2_from_800_to_2500_nm": 43}, "structure": {"cell": {"a": 7.741, "b": 7.239, "c": 6.012}, "sites": [["Ca", "4c", 0.0281, 0.25, 0.1474], ["Ag", "8d", 0.1748, 0.054, 0.5847], ["Al", "4c", 0.3735, 0.25, 0.85]], "relaxed_in": "r²SCAN", "starting_structure": "a calculated one from the Alexandria database"}, "ground_state": {"method": "r²SCAN", "program": "dft", "energy_above_hull_meV_per_atom": 6, "magnetic_order": "none"}, "notes_on_the_results": {"notes": ["The free electrons' plasma energy is 3.38 eV (2.4 along a, 4.3 along b and 3.2 along c). The plasmon is given for light polarised along b, where the crystal conducts best. That polarisation's ε₁ first rises through zero at 0.68 eV, but with an ε₂ of 55 that is too damped to count as a plasmon. The lowest zero that is sharp, or has little loss, is the plasmon at 9.65 eV.", "Up to 8 eV, the mean ε₂ of the transitions between bands has local peaks of 56 at 0.9 eV and 5.3 at 5.1 eV. For light polarised along b, the ε₂ of the transitions between bands is already over 1 at 0.3 eV, the lowest energy that is looked at, so no onset is given. A clear window, in which it stays under 1 just above the plasmon, is looked for only where the plasmon lies under 5 eV.", "At 633 nm, depending on the polarisation, it reflects 70% along a, 66% along b and 62% along c, a contrast of 8 points.", "Between 0.5 and 5 eV, a small sphere of it in water absorbs with its most prominent peak at 3.91 eV, where its cross-section for each volume is 116 μm² per μm³ and ε is −3.0 + 2.9i for the polarisation that absorbs most. The sphere's plasmon needs ε₁ near −3.5 and a small ε₂.", "From 0.84 eV to 1.38 eV, ε₁ is negative for one polarisation and positive for another, and that is the widest of several such stretches. But to count as hyperbolic it has to be larger in size than ε₂ in both, and no such range is 0.05 eV wide. Within that stretch it comes nearest at 0.90 eV, where ε is 8.2 + 58i along a, −12 + 74i along b and 4.0 + 38i along c."]}, "run_times": {"this_property": ["r²SCAN single point with independent-particle optics (16 atoms, 180 k-points, 90-point k-mesh for the optics, 220 bands, k·p interpolation between the k-points): 3.2 min on 4 vCPUs (AMD EPYC)."]}}